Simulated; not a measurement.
{"step": "Al(Me-amd)Cl* → Al(Me-amd)* + Cl*", "abbreviations": {"Me-amd": "N,N'-dimethylacetamidinate, C4H9N2"}, "face": "NiAl(110)", "about": "Part of a network of reactions for the thermal atomic layer deposition of NiAl on itself. The slab was cut from the crystal at rev-vdW-DF2's lattice (a = 2.881 Å), and is 6.2 Å thick, with its lowest 50% of atoms held and Al and Ni outermost. In rev-vdW-DF2 it had the lowest surface energy of 8 endings of 5 low-index faces that aren't polar, each in its smallest cell, at chemical potentials midway between those of the film's equilibria with its two neighbouring solids. In rev-vdW-DF2's tests of this slab with Cl, CO and an adatom, a finer k-mesh than the energies' moved an energy of adsorption by up to 0.02 eV (1.2%), a wider cell (where the site was the same) by 0.01 eV (1.1%), and more held layers by 0.04 eV (2.9%), where the percentages are of those energies' mean size.", "method": "Plane-wave PAW DFT in our DFT code. rev-vdW-DF2 made the structures and vibrations, from starts that learned potentials proposed, and r²SCAN+rVV10, optB88-vdW and RPBE are single points on those structures. optB88-vdW is close kin to rev-vdW-DF2, so their agreement shows little, and RPBE has no dispersion, so it binds large fragments too weakly. A star marks what is adsorbed. Each fragment is alone in its cell on a clean face, where a film that grows is crowded and rough. Energies are electronic, with no zero-point energy unless they say so. The slab is Al32Ni32, with its lowest 32 atoms held, in a cell of 0.94 nm² by 25 Å, with a dipole correction. Its k-mesh is 2×2 shifted for structures and 3×3 for energies, which are extrapolated from a Gaussian smearing of 0.2 eV. Each energy had a search for lower electronic states. rev-vdW-DF2's also tested for a magnet, and the other methods have spin only where it found one. Wavenumbers are with the slab held still, so by the reduced mass the stretch of a bond to one of its atoms is too low, by up to about half where that atom is much the lighter. Reactants and products are each at their lowest found, and apart, from runs that aren't among those timed here. Atoms count as bonded within 1.22 times the sum of their covalent radii plus 0.1 Å, and hollows of different stacking aren't told apart.", "search": "The learned potential PET-MAD began 18 scans and 40 guesses with the bonds half made, and refined the lowest, which it also tried at 24 other places. Another learned potential climbed from 32 copies of the lowest tops. DFT tried 4 of the lowest paths, and a lower one may exist. Moves between sites and conformers are taken to be faster than the step. One calculator jumped between all these structures, which is the likely cause of any warning on its trajectory's energy.", "known_errors": ["Against 15 barriers of small molecules on Ru, Rh, Ir and NiAl, derived from measurements (three are those of functionals that match molecular beams, one of them RPBE), the mean absolute error was 0.41 eV (46% of the mean size) in rev-vdW-DF2, 0.50 (55%) in r²SCAN+rVV10, 0.35 (39%) in optB88-vdW and 0.16 (18%) in RPBE. On average rev-vdW-DF2 put the 7 from the gas 0.56 eV (77%) too low, the 5 splittings on the surface 0.29 eV (31%) too low and the 3 recombinations 0.28 eV (22%) too high. In rev-vdW-DF2, 29 differences between them of over 0.2 eV (0.87 on average) were 58% off, and 86% had the right sign. So rev-vdW-DF2 missed our pass mark (0.2 eV and 25%, with differences under 50% off and 85% right in sign). RPBE met it. Trends between faces are barely tested. No measured case had a halogen, a precursor or a large ligand, or was on Mo or a silicide.", "In all 26 whole reactions that were checked against tabulated enthalpies (of metal halides, carbonyls and RuO₄), all four methods put the way from the gaseous precursor to the film too far uphill, by a mean 1.6 to 1.9 eV a molecule (47% to 57% of the mean size). Their spread doesn't show this error, and how it's shared among the steps is unknown.", "A random 162 steps were searched again on PET-MAD alone, about three times as hard and from another seed. In rev-vdW-DF2 its top was over 0.1 eV lower (about 14% of a typical barrier) in 24, and that much higher in 11. Only 10 of the lower ones were converged saddles that lead to the products, and those were at most 0.5 eV lower.", "As a test of the program alone, VASP made r²SCAN+rVV10 single points on the same structures for 1099 steps of smaller fragments without spin. Its barriers differed from our DFT code's by a mean 0.004 eV (0.6% of their mean size), and by at most 0.03."], "outcome": "The top is a saddle that was converged on DFT's forces, with a negative curvature along its mode. DFT relaxations from its two sides gave the structures before and after it. Those could stop at 0.05 eV/Å, so either may be a shelf and no true minimum.", "top_above_the_reactants_eV": {"rev-vdW-DF2": 0.49, "r²SCAN+rVV10": 0.53, "optB88-vdW": 0.48, "RPBE": 0.16, "range": "0.37 eV, 89% of their mean size (0.05 eV without RPBE)"}, "reaction_energy_eV": {"rev-vdW-DF2": 0.57, "r²SCAN+rVV10": 0.46, "optB88-vdW": 0.66, "RPBE": 0.3, "range": "0.36 eV, 72% of their mean size (0.20 eV without RPBE)", "signs": "agree"}, "rates": {"about": "By transition-state theory, at kT/h over the highest in free energy of the top and the two sides, with no tunnelling, diffusion or count of equivalent paths. Where two fragments meet, a constant is per site, and is to be multiplied by both coverages. The adsorbate's atoms vibrate harmonically on a rigid slab, with imaginary modes and those under 50 cm⁻¹ raised to that, which understates the entropy of what is loosely bound.", "°C": [200, 300, 400], "forward": {"rev-vdW-DF2_zero_point_change_to_the_top_eV": -0.03, "rev-vdW-DF2_prefactor_over_the_top_at_300_°C_per_s": "6.1e+13", "log10_rate_constant_per_s": {"rev-vdW-DF2": [8.3, 9.4, 10.3], "r²SCAN+rVV10": [8.3, 9.3, 10.0], "optB88-vdW": [7.4, 8.7, 9.6], "RPBE": [11.2, 11.8, 12.3], "range": [3.8, 3.1, 2.7], "range_without_RPBE": [0.9, 0.7, 0.7]}}, "backward": {"rev-vdW-DF2_zero_point_change_to_the_top_eV": 0.0, "rev-vdW-DF2_prefactor_over_the_top_at_300_°C_per_s": "4.2e+12", "log10_rate_constant_per_s": {"rev-vdW-DF2": [13.0, 13.1, 13.1], "r²SCAN+rVV10": [11.9, 12.0, 12.1], "optB88-vdW": [13.0, 13.1, 13.1], "RPBE": [13.0, 13.1, 13.1], "range": [1.1, 1.1, 1.0], "range_without_RPBE": [1.1, 1.1, 1.0]}}}, "in_rev-vdW-DF2": {"apart": {"Al(Me-amd)Cl*": "Al to 2 Al and 1 Ni; N to 1 Al", "Al(Me-amd)*": "Al to 2 Al and 2 Ni", "Cl*": "Cl to 1 Al and 2 Ni"}, "along_the_path": {"before": {"eV_against_the_top_on_the_structures_mesh": -0.34, "parting_Al1–Cl17_Å": 2.24, "bonded": "Al to 1 Al and 1 Ni; Cl to 1 Al"}, "top": {"eV_against_the_top_on_the_structures_mesh": 0.0, "parting_Al1–Cl17_Å": 3.23, "bonded": "Al to 2 Al and 2 Ni; Cl to 1 Al"}, "after": {"eV_against_the_top_on_the_structures_mesh": -0.02, "parting_Al1–Cl17_Å": 3.82, "bonded": "Al to 2 Al and 2 Ni; Cl to 1 Al"}}, "at_the_top": {"bonds_to_the_slab_Å": {"Al1–Ni(s)": [2.37, 2.48], "Al1–Al(s)": [2.86, 2.88], "Cl17–Al(s)": [2.26]}, "own_bonds_Å": {"Al1–N6": 1.92, "C2–N6": 1.44, "Al1–C7": 2.34, "N6–C7": 1.34, "C7–C8": 1.49, "Al1–N12": 1.92, "C7–N12": 1.34, "N12–C13": 1.44}, "bader_charge_e": 0.21, "bader_charges_e": {"Al1": 1.86, "C2": 0.37, "N6": -1.38, "C7": 0.99, "C8": 0.02, "N12": -1.37, "C13": 0.37, "Cl17": -0.81}, "work_function_eV": {"clean": 4.89, "with_it": 3.57}, "d_band_centre_of_the_bonded_atoms_when_clean_eV": -1.53, "largest_move_of_a_slab_atom_Å": 0.29, "wavenumbers_cm-1": "32i 13 40 48 50 55 70 85 97 109 127 142 184 203 247 257 280 329 503 553 582 587 801 932 1010 1065 1087 1105 1127 1139 1259 1347 1384 1405 1416 1426 1440 1441 1443 1445 1492 1516 2896 2900 2944 2951 2953 2993 2994 3014 3057", "structure_Å": "Al1 0.00 0.00 1.84; C2 -2.34 0.84 3.87; H3 -3.03 0.87 3.02; H4 -2.34 1.85 4.33; H5 -2.74 0.12 4.60; N6 -1.03 0.46 3.39; C7 0.06 0.31 4.16; C8 0.06 0.48 5.65; H9 -0.41 -0.41 6.11; H10 -0.53 1.35 5.94; H11 1.08 0.58 6.04; N12 1.11 -0.03 3.42; C13 2.42 -0.37 3.91; H14 2.41 -1.30 4.50; H15 2.86 0.44 4.52; H16 3.09 -0.53 3.05; Cl17 0.09 -3.16 2.54; Al(s) 1.80 -1.07 -0.10; Al(s) -1.66 1.37 -0.07; Ni(s) -0.74 -0.97 -0.18; Ni(s) 0.85 1.26 -0.11; Al(s) 0.05 -3.36 0.29"}}, "notes": ["In rev-vdW-DF2, optB88-vdW, RPBE the top lies below the reactants or the products, so the barrier is only the rise to the higher of those."], "run_times": ["a search for a fragment's poses with the learned potential PET-MAD (81 atoms): 889 s on 16 vCPUs (AMD EPYC).", "a search for a step's saddles with the learned potential PET-MAD (81 atoms): 1,174 s on 16 vCPUs (AMD EPYC).", "rev-vdW-DF2 search for a saddle and its ends in our DFT code, with the learned potential PET-MAD choosing the steps, 2 runs (81 atoms): 328 to 508 s each on 16 vCPUs (AMD EPYC).", "rev-vdW-DF2 relaxation of a slab in our DFT code (64 atoms): 23 s on 16 vCPUs (AMD EPYC).", "rev-vdW-DF2 single point on a slab in our DFT code, with a search for lower electronic states, 3 runs (64 to 81 atoms): 12 to 282 s each on 16 vCPUs (AMD EPYC).", "r²SCAN+rVV10 single point on a slab in our DFT code, with a search for lower electronic states, 2 runs (64 to 81 atoms): 68 to 126 s each on 16 vCPUs (AMD EPYC).", "optB88-vdW single point on a slab in our DFT code, with a search for lower electronic states, 2 runs (64 to 81 atoms): 25 to 48 s each on 16 vCPUs (AMD EPYC).", "RPBE single point on a slab in our DFT code, with a search for lower electronic states, 2 runs (64 to 81 atoms): 17 to 58 s each on 16 vCPUs (AMD EPYC).", "searches for saddles and their ends with a learned potential, and not DFT (81 atoms): 31 s on one shared H100.", "rev-vdW-DF2 force constants of an adsorbate by finite differences in our DFT code, 3 runs (81 atoms): 431 to 492 s each on 16 vCPUs (AMD EPYC)."]}